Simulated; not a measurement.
{"formula": "V4P3", "space_group": "Cmcm", "property": "electric field gradients and quadrupole couplings", "method": {"name": "r²SCAN", "program": "dft", "known_error": "In our tests on 74 crystals, none a known magnet or with a U, 83 quadrupole couplings lay typically 10% from the measured ones, but small ones can be far off, and in four salts with nearly degenerate d orbitals Fe's Mössbauer splittings were mostly 1.6 to 3 times too large."}, "notes": ["The gradients are for atoms at rest. Vzz is the tensor's principal value of largest size. A coupling is the size of eQVzz/h, for the isotope's tabulated quadrupole moment Q (Stone, IAEA, INDC(NDS)-0833, 2021). A site's number counts its element's sites in the structure's order.", "The gradients are those of the magnetic state, whose order, uneven filling of the orbitals or slight distortion can give a site a gradient or an asymmetry that the structure's symmetry forbids. Where it makes a site's atoms differ, the largest is given. An NQR line leaves out the hyperfine field of that order, which would split it.", "The remaining notes are on the crystal's structure and ground state.", "r²SCAN can give a metal moments that are too large, or that the real one lacks, and can choose the wrong order."], "caution": "Some of these results are doubtful; see the notes after them.", "structure": {"cell": {"a": 3.24, "b": 13.178, "c": 17.332}, "sites": [["V", "4a", 0, 0, 0], ["V", "4c", 0, 0.0589, 0.25], ["V", "8f", 0, 0.2641, 0.1631], ["V", "8f", 0, 0.3359, 0.529], ["V", "8f", 0, 0.4647, 0.1196], ["P", "4c", 0, 0.4193, 0.25], ["P", "4c", 0, 0.6961, 0.25], ["P", "8f", 0, 0.0959, 0.1179], ["P", "8f", 0, 0.1594, 0.575]], "relaxed_in": "r²SCAN", "starting_structure": "a calculated one from the Materials Project"}, "values": {"sites": {"V1": {"Vzz_1e21_V_per_m2": 1.84, "asymmetry": 0.17, "Vzz_axis": "at 69° to its shortest bond (to P)", "isotope": "51V", "quadrupole_coupling_size_MHz": 2.31, "highest_NQR_line_MHz": 0.495}, "V2": {"Vzz_1e21_V_per_m2": 2.84, "asymmetry": 0.98, "isotope": "51V", "quadrupole_coupling_size_MHz": 3.57, "highest_NQR_line_MHz": 0.687}, "V3": {"Vzz_1e21_V_per_m2": -3.36, "asymmetry": 0.29, "Vzz_axis": "along b", "isotope": "51V", "quadrupole_coupling_size_MHz": 4.22, "highest_NQR_line_MHz": 0.897}, "V4": {"Vzz_1e21_V_per_m2": -2.17, "asymmetry": 0.68, "Vzz_axis": "at 64° to its shortest bond (to P)", "isotope": "51V", "quadrupole_coupling_size_MHz": 2.73, "highest_NQR_line_MHz": 0.555}, "V5": {"Vzz_1e21_V_per_m2": -3.9, "asymmetry": 0.85, "Vzz_axis": "at 36° to its shortest bond (to P)", "isotope": "51V", "quadrupole_coupling_size_MHz": 4.9, "highest_NQR_line_MHz": 0.969}, "P1": {"Vzz_1e21_V_per_m2": -3.92, "asymmetry": 0.79}, "P2": {"Vzz_1e21_V_per_m2": 0.47, "asymmetry": 0.99}, "P3": {"Vzz_1e21_V_per_m2": -1.23, "asymmetry": 0.53}, "P4": {"Vzz_1e21_V_per_m2": 0.17, "asymmetry": 0.59}}}, "ground_state": {"method": "r²SCAN", "program": "dft", "energy_above_hull_meV_per_atom": 0, "magnetic_order": "antiferromagnetic"}, "notes_on_the_results": {"notes": ["By Löwdin's projections, V2's d orbitals hold 4.11 electrons, and dxy + dx²−y² − (dxz + dyz)/2 − dz² is +0.14, with z along the axis of Vzz; V3's d orbitals hold 4.06 electrons, and dxy + dx²−y² − (dxz + dyz)/2 − dz² is −0.12, with z along the axis of Vzz; V5's d orbitals hold 4.11 electrons, and dxy + dx²−y² − (dxz + dyz)/2 − dz² is −0.16, with z along the axis of Vzz. These counts move charge from anions to cations, so they compare only between sites with like neighbours, and to about 0.03 electron. A positive imbalance makes Vzz more positive, but uneven p orbitals, which aren't counted, often outweigh it.", "At P1, P2, P3 and P4, a coarser mesh of k-points may change the gradient by up to a quarter, or by 0.04 × 10²¹ V/m² where it is small.", "Where the asymmetry is near 1, Vzz's sign and axis say little.", "The remaining notes are on the crystal's structure and ground state.", "Learned potentials relaxed some other structures of this formula and put them higher, and DFT didn't calculate them, so one may still be lower."]}, "run_times": {"this_property": ["r²SCAN single point with electric field gradients, 2 runs (56 atoms, spin-polarised): 4.4 min (84 k-points) and 6.7 min (144 k-points) on 16 vCPUs (AMD EPYC).", "r²SCAN single point (56 atoms, 162 k-points, spin-polarised): 5.7 min on 16 vCPUs (AMD EPYC).", "Together these used 4.5 vCPU-hours."]}}